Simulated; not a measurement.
{"formula": "PdCuAgAu", "space_group": "P4mm", "property": "plasma frequency and Fermi velocity", "method": {"name": "r²SCAN", "program": "The DFT code and BoltzTraP2 26.3.1", "known_error": "In our tests on 28 metals, its plasma frequencies missed the measured ones by 13% in the median and were mostly too high, most of all in the magnets Fe and FeSn, at 1.7 and 2.6 times the measured."}, "notes": ["BoltzTraP2 interpolated the bands from 315 irreducible k-points. The sums over the Fermi surface are at 300 K, without spin–orbit coupling. The plasma frequency is Drude's, unscreened. All electrons are taken to have one mean free path λ, which isn't calculated. Correlations that make electrons heavier are left out."], "values": {"plasma_frequency_eV": 6.87, "rms_fermi_velocity_1e5_m_per_s": 10.2, "resistivity_times_mean_free_path_1e-16_ohm_m2": 11.1, "lowest_plasma_frequency_eV": 6.74, "highest_plasma_frequency_eV": 7.14, "resistivity_times_mean_free_path_along_best_axis_1e-16_ohm_m2": 11.1, "resistivity_times_mean_free_path_along_worst_axis_1e-16_ohm_m2": 11.3}, "structure": {"cell": {"a": 2.896, "c": 7.281}, "sites": [["Pd", "1a", 0, 0, 0], ["Cu", "1b", 0.5, 0.5, 0.2154], ["Ag", "1b", 0.5, 0.5, 0.7335], ["Au", "1a", 0, 0, 0.4486]], "relaxed_in": "r²SCAN", "starting_structure": "a calculated one from the Alexandria database"}, "ground_state": {"method": "r²SCAN", "program": "dft", "energy_above_hull_meV_per_atom": 31, "magnetic_order": "none"}, "notes_on_the_results": {"notes": ["The plasma frequency is 6.74 eV in the ab plane and 7.14 along c, with a root mean square of 6.87. On their own k-mesh, these sums have 0.26 states per eV and atom at the Fermi level.", "The resistivity times λ is 11.1 × 10⁻¹⁶ Ω m² in the ab plane and 11.3 along c, with a harmonic mean of 11.1."]}, "run_times": {"this_property": ["r²SCAN single point with band energies, 3 runs (4 atoms, 726 k-points): from 15 s (bands at 126 k-points) to 26 s (bands at 320 k-points) on 4 vCPUs (AMD EPYC), summing to 63 s.", "BoltzTraP2, band interpolation and Boltzmann transport, 2 runs (4 atoms, 4 bands): 11 s (126 irreducible k-points) and 11 s (315 irreducible k-points) on 4 vCPUs (AMD EPYC).", "Together these used 5.7 vCPU-minutes."]}}